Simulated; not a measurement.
{"formula": "PrCd3P3", "space_group": "P6_3/mmc", "property": "electronic permittivity and Born charges", "method": {"name": "HSE06 perturbation theory, with the ions held, on the structure from r²SCAN", "program": "our DFT code", "known_error": "In our tests of HSE06 on 19 crystals without moments, the electronic permittivity was typically 2% from the measured one, and at worst 35% too low, but no tested crystal had 4f in the core."}, "notes": ["The structure's stability wasn't tested in HSE06.", "The remaining notes are on the crystal's structure and ground state.", "Pr is calculated as trivalent, with its 4f electrons held in the core, so their moment and levels are left out. Its PAW file is pslibrary's, regenerated with an added f projector that was set by agreement with VASP."], "caution": "Some of these results are doubtful; see the notes after them.", "structure": {"cell": {"a": 4.294, "c": 21.169}, "sites": [["Pr", "2a", 0, 0, 0], ["Cd", "2c", "1/3", "2/3", 0.25], ["Cd", "4f", "1/3", "2/3", 0.6274], ["P", "2d", "1/3", "2/3", 0.75], ["P", "4f", "1/3", "2/3", 0.0792]], "relaxed_in": "r²SCAN", "starting_structure": "a measured one from the Crystallography Open Database"}, "values": {"electronic_permittivity": null, "refractive_index": null, "principal_refractive_indices": null, "birefringence": null, "reflectance_below_the_gap": null, "electronic_polarisability_Å3_per_formula_unit": null, "electronic_permittivity_tensor": null, "born_charges_e": null}, "ground_state": {"method": "r²SCAN", "program": "our DFT code", "energy_above_hull_meV_per_atom": 0, "magnetic_order_without_4f_moments": "none"}, "notes_on_the_results": {"notes": ["The numbers that follow are only as calculated, and are too unsure to count as results. The response to a field didn't converge with the k-points of our usual mesh, and no finer one was run. Our DFT code puts the error of ε∞ at 0.77.", "Electronic permittivity ε∞, with the ions held: 11.31 in the plane of a and b and 10.60 along c, with a mean of 11.07. Well below the gap and above the vibrations, the mean gives a refractive index of 3.327, and the birefringence is 0.107, with the lower index for a field along c.", "Born charges in e, as means over directions: Pr +4.20 (principal values +3.29, +4.66 and +4.66), Cd1 +1.84 (principal values +1.25, +2.13 and +2.13), Cd2 +2.33 (principal values +2.05, +2.05 and +2.90), P1 −2.83 (principal values −3.94, −2.28 and −2.28), P2 −3.94 (principal values −4.31, −4.31 and −3.20).", "Where the gap without exact exchange is narrow or closed, as it is here, HSE06's electronic permittivity can be far off.", "The remaining notes are on the crystal's structure and ground state.", "At its size, the gap in r²SCAN is typically 20 to 40% too narrow, by our tests, and can be under half the real one."]}, "run_times": {"this_property": ["Our DFT code, HSE06 single point (14 atoms, 25 k-points): 36 s on 16 vCPUs (AMD EPYC).", "Our DFT code, HSE06 DFPT permittivity and Born charges with their ground state (14 atoms, 25 k-points, 200-point k-mesh for the field's response in a reduced basis, 9-point k-mesh for the exact exchange in that response): 22 min on 32 vCPUs (Intel Xeon).", "Together these used 12 vCPU-hours."]}}